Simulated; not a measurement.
{"property": "hyperfine couplings of a paramagnetic defect, as ESR and ENDOR would see them", "host": "crystalline InGaZnO₄, with Ga and Zn ordered in rows", "formula": "InGaZnO4", "defect": "Sb on a site of Ga", "symbol": "Sb_Ga", "charge": 1, "spin_S": "1/2", "method": "Every coupling is calculated by DFT, and not measured, in the plane-wave PAW program VASP 6.6.1 (a patched build), with the tensors as in Szász, Hornos, Marsman and Gali (Phys. Rev. B 88, 075202). Each is under its method's name: the screened hybrid HSE06; DD-PBE0, an unscreened hybrid with a share of 1/ε∞ = 0.247 of exact exchange (with ε∞ from r²SCAN in our DFT code); the meta-GGA r²SCAN; or the GGA PBEsol. With less exact exchange a trapped carrier tends to spread further. The cell has 168 sites, on r²SCAN's lattice from our DFT code, with one mean-value k-point, a cutoff of 405 eV and the PAW files Ga_d_GW, In_d, O, Sb_d_GW and Zn_GW. The starting structure and the spin came from an earlier search over sites, shapes and spins, in r²SCAN and HSE06 in our DFT code. HSE06 relaxed it at that spin, aiming at forces under 0.05 eV/Å. Each method was then made self-consistent at that one structure and spin, from HSE06's orbitals. To show the one k-point's error, which is probably smaller in the hybrids, PBEsol was also run on a 2×2×2 Monkhorst–Pack mesh. The contact term includes VASP's perturbative term for the core's polarisation at O, which VASP finds with a GGA's potential in every method. It leaves out the frozen core's polarisation at Ga, In, Sb and Zn. The calculation is scalar-relativistic, with no spin–orbit coupling, and so has no g shift and no orbital term. It has no vibrations either. Nuclear spins, moments and abundances are from EasySpin's table, after Stone (IAEA INDC(NDS)-0658 and 0650). For Zn the quadrupole moment is from Stone's later table (INDC(NDS)-0833).", "lab_check": "For nuclei other than transition-metal guests' own, the method passed its check against 73 measured couplings of 45 centres: HSE06's median error in a coupling's size was 7%, with 65 within 30%. DD-PBE0's was 7%, r²SCAN's 10% and PBEsol's 19%. HSE06's median error in 16 measured quadrupole couplings' sizes was 8%, and 58 of 71 centres had the point group of their source's model. Signs weren't checked, and many of the measured values were read from abstracts or from others' tables. Another 8 measured centres have no finished calculation.", "known_error": "In tests in HSE06 on a few centres, the largest coupling of the atom with the most spin changed by up to 7% in a cell twice as large (5 centres, in SiC, AlN, Si₃N₄ and HfO₂), by up to 3% with a higher cutoff and finer grids (9 centres), and by under 1% when relaxed further (10). In the first two of those tests, weaker couplings changed by up to 11% and 6%. All of those were at the Γ point. For five more centres in smaller cells of InGaZnO₄, In₂O₃ and ZnO, three of them at a mean-value point, the higher cutoff and finer grids changed none by over 4%. In narrower gaps the spin reaches further, and the errors are larger: for Se⁺ in Si, in PBEsol, 512 sites on a mesh changed the nearest Si's coupling by about 20%, and a weaker one by over a factor of two. Each PAW file was tested on a few small radicals or free ions, against all-electron X2C in PySCF in the same functional, with the coupling's operator by our own code. Each isotope below has VASP's error in a for the worst test with s-like spin, and for the worst with pure p or d spin, whose a comes from polarisation alone, where there was such a test. Those errors are percentages of the all-electron HSE06 value, and a positive one lies on the side away from zero. With p or d spin, much of r²SCAN's and PBEsol's difference from HSE06 in a is this error in the core's treatment, so b and the atoms' spins compare the functionals more fairly. The field gradients weren't tested in that way. Quadrupole couplings of B, Zn, Ga, Ge and In may be somewhat off. Searching 47 defects again, with three times the random moves, found a state that was over 0.1 eV lower at 5 of their 154 stable charges (3%), all in oxides.", "definitions": "Couplings are for H = S·A·I, with the state's whole spin S, and include the sign of the isotope's magnetic moment. The isotropic part a is the contact term. The axial part b is half of the dipolar principal value of largest size, so an axial tensor has a + 2b along its axis and a − b across it. At g = 2, 28.0 MHz splits a line by 1 mT. Vzz is the electric field gradient's principal value of largest size, and η is |Vxx − Vyy|/|Vzz|. In the methods other than HSE06, b and Vzz are from the principal values whose axes lie nearest to HSE06's. An atom's spin is the net spin, in electrons, of all the space that is nearer to it than to any other atom, so a vacancy's is shared among its neighbours. The parts by angular momentum are those within its PAW sphere, which misses much of a diffuse orbital and can take in some of a neighbour's. Places are in Å from the defect's middle. They and the axes are in the Cartesian frame of the primitive cell below. A small v is a vacancy.", "notes": ["In the search this charge was never the lowest, at any Fermi level in the gap, so it would be seen only out of equilibrium, as after light or irradiation."], "structure_in_HSE06": {"in_words": "One Sb lies on a 5-fold site of Ga, with 5 O at 1.94 to 2.15 Å.", "atoms_as_element_x_y_z_spin": ["Sb 0.00 0.00 0.00 0.29", "O 1.67 0.97 -0.18 0.03", "O -1.60 1.21 -0.23 0.15", "O 0.12 0.07 2.02 0.09", "O 0.25 -1.99 -0.23 0.15", "O 0.15 0.09 -2.15 0.07"]}, "spin_on_all_atoms_by_element": {"HSE06": {"Ga": 0.04, "In": 0.01, "O": 0.61, "Sb": 0.29, "Zn": 0.04}, "DD-PBE0": {"Ga": 0.04, "In": 0.01, "O": 0.62, "Sb": 0.29, "Zn": 0.04}, "r²SCAN": {"Ga": 0.04, "In": 0.02, "O": 0.62, "Sb": 0.28, "Zn": 0.04}, "PBEsol": {"Ga": 0.05, "In": 0.03, "O": 0.65, "Sb": 0.23, "Zn": 0.05}, "PBEsol on the mesh": {"Ga": 0.05, "In": 0.03, "O": 0.64, "Sb": 0.22, "Zn": 0.05}}, "isotopes": {"¹²¹Sb": {"I": "5/2", "γ/2π_MHz/T": 10.255, "Q_barn": -0.543, "natural_abundance_percent": 57.21, "tests_on_radicals": {"with s-like spin": {"all_electron_a_in_HSE06_MHz": 2781, "VASP's_error_percent": {"HSE06": 3, "r²SCAN": -2, "PBEsol": 7}}, "with pure p spin": {"all_electron_a_in_HSE06_MHz": -213, "VASP's_error_percent": {"HSE06": 0, "r²SCAN": 128, "PBEsol": -37}}, "VASP's_error_in_b_in_HSE06_percent": 0}}, "¹⁷O": {"I": "5/2", "γ/2π_MHz/T": -5.774, "Q_barn": -0.0256, "natural_abundance_percent": 0.038, "tests_on_radicals": {"with s-like spin": {"all_electron_a_in_HSE06_MHz": -275, "VASP's_error_percent": {"HSE06": 3, "r²SCAN": 15, "PBEsol": 6}}, "with pure p spin": {"all_electron_a_in_HSE06_MHz": -58.8, "VASP's_error_percent": {"HSE06": 5, "r²SCAN": 69, "PBEsol": 19}}, "VASP's_error_in_b_in_HSE06_percent": 2}}, "⁶⁹Ga": {"I": "3/2", "γ/2π_MHz/T": 10.248, "Q_barn": 0.171, "natural_abundance_percent": 60.108, "tests_on_radicals": {"with s-like spin": {"all_electron_a_in_HSE06_MHz": 1783, "VASP's_error_percent": {"HSE06": -1, "r²SCAN": -3, "PBEsol": 0}}, "with pure p spin": {"all_electron_a_in_HSE06_MHz": -310, "VASP's_error_percent": {"HSE06": 22, "r²SCAN": 31, "PBEsol": 5}}, "VASP's_error_in_b_in_HSE06_percent": -2}}, "¹¹⁵In": {"I": "9/2", "γ/2π_MHz/T": 9.386, "Q_barn": 0.77, "natural_abundance_percent": 95.71, "tests_on_radicals": {"with s-like spin": {"all_electron_a_in_HSE06_MHz": 3007, "VASP's_error_percent": {"HSE06": -3, "r²SCAN": 0, "PBEsol": 1}}, "with pure p spin": {"all_electron_a_in_HSE06_MHz": -489, "VASP's_error_percent": {"HSE06": -3, "r²SCAN": 2, "PBEsol": -2}}, "VASP's_error_in_b_in_HSE06_percent": 0}}, "⁶⁷Zn": {"I": "5/2", "γ/2π_MHz/T": 2.669, "Q_barn": 0.122, "natural_abundance_percent": 4.1, "tests_on_radicals": {"with s-like spin": {"all_electron_a_in_HSE06_MHz": 577, "VASP's_error_percent": {"HSE06": -2, "r²SCAN": -1, "PBEsol": 0}}, "VASP's_error_in_b_in_HSE06_percent": 3}}}, "about_the_shells": "No symmetry was imposed on the runs. The approximate point group has those of the crystal's operations that keep the nearby atoms within 0.07 Å (0.2 Å in a flexible network, if its bonds match), and the main spins and their couplings within 15%, in HSE06 or on a mesh if one was run. Spins and tensors are averaged over it, since the supercell and its k-point often have less symmetry than the defect. Where they split like nuclei by more than that, the group found is too low. A shell is the nuclei of one element that lie about as far from the defect's middle and whose principal values match within about 5% of the largest, by symmetry or by chance. Its values are their mean, and its place, neighbours and axis are those of one of them. Only the defect's own atoms, those with the most spin and the most strongly coupled are given, and none that lies nearly as close to the defect's image in the next cell. The values are for one frozen structure, whose spin can be gathered on fewer atoms than ESR finds. A real centre that hops or tunnels between like distortions shows their average, and one on another of the host's sites may differ.", "approximate_point_group": "Cs", "shells": [{"nucleus": "¹²¹Sb", "count": 1, "role": "the defect's own and the one with the most spin in HSE06", "place_Å": "0.00 0.00 0.00", "neighbours": "5 O at 1.94 to 2.15 Å", "spin_on_each_atom": {"HSE06": 0.294, "DD-PBE0": 0.292, "r²SCAN": 0.276, "PBEsol": 0.234, "PBEsol on the mesh": 0.223}, "spin_in_its_sphere_in_HSE06": {"s": 0.236, "p": 0.023, "d": 0.004, "f": 0.017}, "isotropic_a_MHz": {"HSE06": 10805, "DD-PBE0": 10816, "r²SCAN": 10270, "PBEsol": 8619, "PBEsol on the mesh": 8230}, "axial_b_MHz": {"HSE06": 80.9, "DD-PBE0": 80.5, "r²SCAN": 75.6, "PBEsol": 50.5, "PBEsol on the mesh": 48.6}, "principal_values_in_HSE06_MHz": [10967, 10741, 10708], "axis_of_b_in_HSE06": "0.87 0.50 0.04", "quadrupole_coupling_eQVzz/h_MHz": {"HSE06": 105, "DD-PBE0": 104, "r²SCAN": 96.0, "PBEsol": 57.1, "PBEsol on the mesh": 55.8}, "η_in_HSE06": 0.15}, {"nucleus": "¹⁷O", "count": 2, "place_Å": "0.25 -1.99 -0.23", "from_the_nearest_atom_with_the_most_spin_Å": 2.02, "neighbours": "1 Ga at 1.88 Å, 1 Sb at 2.02 Å and 1 Zn at 2.03 Å", "spin_on_each_atom": {"HSE06": 0.148, "DD-PBE0": 0.149, "r²SCAN": 0.14, "PBEsol": 0.126, "PBEsol on the mesh": 0.12}, "spin_in_its_sphere_in_HSE06": {"s": 0.02, "p": 0.106}, "isotropic_a_MHz": {"HSE06": -177, "DD-PBE0": -178, "r²SCAN": -171, "PBEsol": -142, "PBEsol on the mesh": -137}, "core's_part_of_a_in_HSE06_MHz": 15.3, "axial_b_MHz": {"HSE06": -22.2, "DD-PBE0": -22.3, "r²SCAN": -20.5, "PBEsol": -17.6, "PBEsol on the mesh": -16.7}, "principal_values_in_HSE06_MHz": [-221, -155, -155], "axis_of_b_in_HSE06": "-0.28 0.93 0.22", "quadrupole_coupling_eQVzz/h_MHz": {"HSE06": 5.36, "DD-PBE0": 5.36, "r²SCAN": 5.31, "PBEsol": 5.27, "PBEsol on the mesh": 5.32}, "η_in_HSE06": 0.6}, {"nucleus": "⁶⁹Ga", "count": 2, "place_Å": "-1.54 3.07 0.05", "from_the_nearest_atom_with_the_most_spin_Å": 3.43, "neighbours": "5 O at 1.85 to 2.24 Å", "spin_on_each_atom": {"HSE06": 0.014, "DD-PBE0": 0.014, "r²SCAN": 0.015, "PBEsol": 0.014, "PBEsol on the mesh": 0.014}, "spin_in_its_sphere_in_HSE06": {"s": 0.007, "p": 0.007, "d": 0.002}, "isotropic_a_MHz": {"HSE06": 137, "DD-PBE0": 137, "r²SCAN": 153, "PBEsol": 148, "PBEsol on the mesh": 147}, "axial_b_MHz": {"HSE06": 5.72, "DD-PBE0": 5.75, "r²SCAN": 5.49, "PBEsol": 4.89, "PBEsol on the mesh": 4.61}, "principal_values_in_HSE06_MHz": [149, 131, 131], "axis_of_b_in_HSE06": "0.29 0.93 0.23", "quadrupole_coupling_eQVzz/h_MHz": {"HSE06": -14.9, "DD-PBE0": -14.9, "r²SCAN": -14.3, "PBEsol": -14.0, "PBEsol on the mesh": -14.3}, "η_in_HSE06": 0.93}, {"nucleus": "¹⁷O", "count": 1, "place_Å": "0.12 0.07 2.02", "from_the_nearest_atom_with_the_most_spin_Å": 2.02, "neighbours": "1 Sb at 2.02 Å and 3 In at 2.25 to 2.27 Å", "spin_on_each_atom": {"HSE06": 0.094, "DD-PBE0": 0.094, "r²SCAN": 0.09, "PBEsol": 0.086, "PBEsol on the mesh": 0.082}, "spin_in_its_sphere_in_HSE06": {"s": 0.01, "p": 0.072}, "isotropic_a_MHz": {"HSE06": -89.6, "DD-PBE0": -89.8, "r²SCAN": -86.9, "PBEsol": -74.1, "PBEsol on the mesh": -71.1}, "core's_part_of_a_in_HSE06_MHz": 11.0, "axial_b_MHz": {"HSE06": -15.0, "DD-PBE0": -15.1, "r²SCAN": -14.2, "PBEsol": -12.7, "PBEsol on the mesh": -12.2}, "principal_values_in_HSE06_MHz": [-120, -74.7, -74.6], "axis_of_b_in_HSE06": "0.25 0.15 0.96", "quadrupole_coupling_eQVzz/h_MHz": {"HSE06": -3.48, "DD-PBE0": -3.45, "r²SCAN": -3.45, "PBEsol": -3.6, "PBEsol on the mesh": -3.72}, "η_in_HSE06": 0.06}, {"nucleus": "¹⁷O", "count": 1, "place_Å": "0.15 0.09 -2.15", "from_the_nearest_atom_with_the_most_spin_Å": 2.15, "neighbours": "1 Ga at 1.91 Å, 2 Zn at 2.06 Å and 1 Sb at 2.15 Å", "spin_on_each_atom": {"HSE06": 0.069, "DD-PBE0": 0.07, "r²SCAN": 0.068, "PBEsol": 0.067, "PBEsol on the mesh": 0.065}, "spin_in_its_sphere_in_HSE06": {"s": 0.008, "p": 0.05}, "isotropic_a_MHz": {"HSE06": -72.6, "DD-PBE0": -72.9, "r²SCAN": -72.2, "PBEsol": -65.7, "PBEsol on the mesh": -63.0}, "core's_part_of_a_in_HSE06_MHz": 7.38, "axial_b_MHz": {"HSE06": -10.4, "DD-PBE0": -10.5, "r²SCAN": -10.0, "PBEsol": -9.29, "PBEsol on the mesh": -8.99}, "principal_values_in_HSE06_MHz": [-93.5, -62.2, -62.1], "axis_of_b_in_HSE06": "-0.19 -0.11 0.98", "quadrupole_coupling_eQVzz/h_MHz": {"HSE06": -2.34, "DD-PBE0": -2.33, "r²SCAN": -2.29, "PBEsol": -2.3, "PBEsol on the mesh": -2.33}, "η_in_HSE06": 0.19}, {"nucleus": "¹¹⁵In", "count": 1, "place_Å": "1.83 1.06 3.14", "from_the_nearest_atom_with_the_most_spin_Å": 3.78, "neighbours": "6 O at 2.15 to 2.27 Å", "spin_on_each_atom": {"HSE06": 0.004, "DD-PBE0": 0.004, "r²SCAN": 0.004, "PBEsol": 0.005, "PBEsol on the mesh": 0.005}, "spin_in_its_sphere_in_HSE06": {"s": 0.002, "p": 0.001, "d": 0.001}, "isotropic_a_MHz": {"HSE06": 67.2, "DD-PBE0": 65.7, "r²SCAN": 83.9, "PBEsol": 96.6, "PBEsol on the mesh": 103}, "axial_b_MHz": {"HSE06": 2.44, "DD-PBE0": 2.46, "r²SCAN": 2.28, "PBEsol": 2.12, "PBEsol on the mesh": 2.0}, "principal_values_in_HSE06_MHz": [72.0, 64.9, 64.5], "axis_of_b_in_HSE06": "0.80 0.46 0.38", "quadrupole_coupling_eQVzz/h_MHz": {"HSE06": 210, "DD-PBE0": 210, "r²SCAN": 200, "PBEsol": 204, "PBEsol on the mesh": 205}, "η_in_HSE06": 0.48}, {"nucleus": "⁶⁹Ga", "count": 1, "place_Å": "1.76 1.02 -2.57", "from_the_nearest_atom_with_the_most_spin_Å": 3.28, "neighbours": "4 O at 1.87 to 1.91 Å", "spin_on_each_atom": {"HSE06": 0.004, "DD-PBE0": 0.004, "r²SCAN": 0.005, "PBEsol": 0.006, "PBEsol on the mesh": 0.006}, "spin_in_its_sphere_in_HSE06": {"s": 0.002, "p": 0.001, "d": 0.001}, "isotropic_a_MHz": {"HSE06": 42.1, "DD-PBE0": 42.1, "r²SCAN": 54.6, "PBEsol": 62.5, "PBEsol on the mesh": 61.4}, "axial_b_MHz": {"HSE06": 1.3, "DD-PBE0": 1.32, "r²SCAN": 1.28, "PBEsol": 1.19, "PBEsol on the mesh": 1.11}, "principal_values_in_HSE06_MHz": [44.8, 41.0, 40.7], "axis_of_b_in_HSE06": "0.87 0.50 -0.02", "quadrupole_coupling_eQVzz/h_MHz": {"HSE06": -11.5, "DD-PBE0": -11.5, "r²SCAN": -11.3, "PBEsol": -11.0, "PBEsol on the mesh": -11.1}, "η_in_HSE06": 0.35}, {"nucleus": "⁶⁷Zn", "count": 2, "place_Å": "-1.57 -2.84 0.09", "from_the_nearest_atom_with_the_most_spin_Å": 3.25, "neighbours": "4 O at 1.95 to 2.03 Å", "spin_on_each_atom": {"HSE06": 0.013, "DD-PBE0": 0.013, "r²SCAN": 0.012, "PBEsol": 0.012, "PBEsol on the mesh": 0.012}, "spin_in_its_sphere_in_HSE06": {"s": 0.001}, "isotropic_a_MHz": {"HSE06": 5.94, "DD-PBE0": 5.96, "r²SCAN": 6.65, "PBEsol": 8.52, "PBEsol on the mesh": 8.75}, "axial_b_MHz": {"HSE06": 0.21, "DD-PBE0": 0.21, "r²SCAN": 0.17, "PBEsol": 0.16, "PBEsol on the mesh": 0.14}, "principal_values_in_HSE06_MHz": [6.36, 5.82, 5.65], "axis_of_b_in_HSE06": "0.48 0.87 -0.13", "quadrupole_coupling_eQVzz/h_MHz": {"HSE06": 8.9, "DD-PBE0": 8.92, "r²SCAN": 8.9, "PBEsol": 9.07, "PBEsol on the mesh": 9.17}, "η_in_HSE06": 0.2}], "agreement_between_methods": {"about": "Each is against HSE06. The overlap is 1 − Σ|s − s′|/Σ(|s| + |s′|) over all atoms, and is 1 where their spins are the same. The counts and the mean are over the shells above that have a principal value of 5 MHz or more in HSE06, and the mean is of the changes' sizes, in the principal value whose axis lies nearest to that of HSE06's largest. DD-PBE0 has nearly HSE06's share of exact exchange in this host, so their agreement is little test.", "DD-PBE0": {"overlap_of_the_atoms'_spins": 1.0, "shells_with_the_same_sign_of_a": "8 of 8", "same_strongest_shell": true, "mean_change_in_the_largest_principal_value_percent": 0}, "r²SCAN": {"overlap_of_the_atoms'_spins": 0.95, "shells_with_the_same_sign_of_a": "8 of 8", "same_strongest_shell": true, "mean_change_in_the_largest_principal_value_percent": 11}, "PBEsol": {"overlap_of_the_atoms'_spins": 0.88, "shells_with_the_same_sign_of_a": "8 of 8", "same_strongest_shell": true, "mean_change_in_the_largest_principal_value_percent": 25}}, "host_crystal": {"space_group": "P2/m", "primitive_cell_Å": ["6.6346 0.0248 0.0275", "-1.6479 2.8543 0.0000", "1.6985 0.9806 8.6074"], "supercell_matrix": [[-2, -3, 1], [0, 3, -1], [-1, -3, -1]], "nearest_image_Å": 13.2}, "run_times": ["a rough start in PBEsol or PBEsol+U, an HSE06 relaxation, and the couplings in HSE06 and then in the three other methods, and in PBEsol on a mesh, in VASP (168 atoms): 17,037 s on 32 vCPUs (AMD EPYC)."]}